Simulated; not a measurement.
{"formula": "CaHfZr2N4", "space_group": "Imma", "property": "band gap", "method": {"name": "HSE06, without phonons or spin–orbit coupling", "program": "dft", "known_error": "In our tests HSE06 closed several narrow gaps, of up to 0.3 eV, and an optical one of 0.75 eV. A zero can also be false where the real crystal has a lower symmetry."}, "notes": ["The calculation keeps the crystal's symmetry, so it could miss a gap that needs orbitals or charges to order, or atoms to pair."], "values": {"band_gap_eV": 0.0}, "structure": {"cell": {"a": 6.522, "b": 6.568, "c": 9.232}, "sites": [["Ca", "4c", 0.25, 0.25, 0.25], ["Hf", "4a", 0, 0, 0], ["Zr", "4b", 0, 0, 0.5], ["Zr", "4d", 0.25, 0.25, 0.75], ["N", "8h", 0, 0.0171, 0.7526], ["N", "8i", 0.2439, 0.25, 0.9939]], "relaxed_in": "r²SCAN", "starting_structure": "a calculated one from the Alexandria database"}, "ground_state": {"method": "r²SCAN", "program": "dft", "energy_above_hull_meV_per_atom": 42, "band_gap_eV": 0.0, "band_gap_with_spin_orbit_eV": 0.0, "magnetic_order": "none"}, "run_times": {"this_property": ["HSE06 single point with band energies (16 atoms, 4×4×4 k-mesh, bands at 8 k-points): 45 s on 16 vCPUs (Intel Xeon)."]}}